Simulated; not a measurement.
{"material": "amorphous Al₄₁Si₃₅Ba₂₄ oxide", "nominal_atomic_percent": {"Al": 16.05, "Ba": 9.39, "O": 60.86, "Si": 13.7}, "how_its_cells_were_made": "The learned potential PET-MAD-S 1.6 cooled 6 melts of about 100 atoms (starting temperature 4000 to 4500 K) at 87 to 99 K/ps, with its pressure corrected to DFT's, to 45% of their starting temperature, and then to 300 K in a few ps. VASP, in r²SCAN+rVV10 without spin, then relaxed each glass's atoms and volume at 0 K. Springs kept the hot anions from pairing. So fast a quench leaves more disorder than a real glass has, and the composition may really crystallise or unmix.", "cell": "Number 5 of 6. One cell's values scatter about the glass's.", "atoms_in_the_cell": {"Al": 16, "Ba": 10, "O": 60, "Si": 13}, "structure": {"method": "A learned potential's quench, last relaxed in r²SCAN+rVV10 by our DFT code.", "cubic_cell_side_angstrom": 11.334, "positions_angstrom": {"Al": [[0.98, 7.27, 8.79], [6.16, 1.19, 7.58], [7.57, 1.38, 0.93], [2.01, 5.48, 6.29], [8.47, 6.85, 2.56], [3.16, 7.22, 4.0], [4.81, 5.04, 2.91], [7.42, 4.0, 1.87], [4.79, 10.02, 6.1], [3.58, 0.7, 9.67], [7.16, 7.79, 10.42], [9.93, 8.49, 4.18], [3.77, 3.34, 8.34], [5.46, 4.89, 10.9], [6.4, 10.79, 9.77], [4.82, 0.46, 1.29]], "Ba": [[10.12, 0.77, 3.55], [10.41, 4.41, 3.45], [4.84, 6.41, 7.81], [1.7, 2.72, 0.41], [7.02, 9.92, 2.63], [5.76, 2.28, 4.62], [8.28, 9.77, 6.91], [8.8, 4.67, 10.28], [1.05, 0.59, 7.32], [1.8, 9.99, 1.18]], "O": [[1.2, 9.26, 5.95], [8.87, 0.05, 1.09], [2.88, 4.59, 7.48], [1.21, 2.97, 2.89], [3.61, 0.73, 2.81], [6.32, 4.33, 3.18], [8.43, 5.41, 1.65], [5.05, 2.58, 7.39], [3.58, 0.86, 0.07], [7.58, 0.49, 8.77], [10.01, 0.33, 9.91], [10.55, 9.6, 0.02], [0.13, 0.57, 0.83], [2.68, 8.88, 3.72], [2.57, 7.87, 9.17], [8.41, 2.57, 2.09], [1.99, 5.65, 0.15], [7.16, 7.48, 3.49], [4.41, 4.27, 9.7], [8.91, 7.49, 10.56], [8.91, 9.9, 4.27], [7.54, 1.93, 6.55], [6.36, 0.13, 0.05], [5.12, 0.35, 8.92], [6.19, 1.18, 2.19], [6.57, 3.85, 0.35], [10.16, 8.15, 5.92], [11.21, 7.23, 0.64], [2.7, 2.04, 8.96], [4.82, 6.67, 3.66], [4.5, 9.3, 10.19], [1.39, 4.44, 5.04], [0.18, 6.05, 9.68], [6.23, 8.21, 0.55], [3.58, 11.06, 5.39], [9.79, 6.83, 3.68], [9.89, 0.48, 6.58], [3.01, 6.71, 5.61], [2.57, 2.03, 4.95], [3.5, 7.78, 0.65], [2.54, 10.62, 9.19], [6.06, 11.14, 6.45], [0.1, 9.12, 3.48], [0.85, 6.7, 7.05], [6.4, 6.21, 10.09], [8.3, 2.11, 10.71], [6.42, 6.53, 5.93], [8.95, 8.31, 1.66], [2.46, 6.36, 2.63], [4.16, 9.17, 7.53], [4.51, 10.0, 1.43], [4.42, 5.37, 1.13], [0.06, 8.69, 8.25], [11.0, 4.5, 0.43], [7.04, 9.19, 9.38], [1.41, 11.18, 4.08], [3.65, 3.96, 3.62], [9.42, 2.39, 8.28], [9.81, 2.82, 5.46], [5.48, 8.84, 4.97]], "Si": [[2.9, 0.59, 4.22], [9.16, 1.94, 6.63], [9.87, 8.15, 0.35], [4.76, 8.8, 0.39], [2.19, 3.4, 4.07], [0.37, 5.82, 11.27], [1.37, 9.54, 4.35], [3.39, 9.25, 8.94], [8.82, 1.35, 9.41], [3.06, 6.31, 1.15], [10.19, 11.21, 0.16], [6.05, 7.34, 4.64], [0.18, 8.2, 6.71]]}}, "density": {"method": "The volume that VASP's r²SCAN+rVV10 gave after the learned potential's quench.", "known_error": "It was 4% from the measured density (root mean square) in 45 oxide glasses and dense films.", "g_per_cm3": 3.57}, "thermal_conductivity": {"method": "Calculated by the harmonic theory of Allen and Feldman, in r²SCAN+rVV10 without spin, by our plane-wave PAW DFT code. That relaxed the cell's atoms again at its volume, to 0.003 eV/Å, and found its force constants by perturbation theory, at 500 eV and Γ. They were interpolated to 4×4×4 wavevectors, with the long-ranged forces of the Born charges. A mode's diffusivity sums its couplings to the others by the heat flux, and we gave that sum's delta function a Gaussian's standard deviation of 1.3 meV, which is four spacings of the lower half of the modes. The modes have Bose–Einstein statistics, and the structure is frozen at every temperature. Anharmonicity, the long free paths of sound waves, any electrons' heat and a film's interfaces are left out.", "known_error": "It usually reads low, and it failed its check on films. For about 55 bulk oxide glasses at room temperature, it gave a median 0.8 of the measured value, and 0.65 to 1.1 for eight in ten. About a quarter of those were measured as diffusivities, which we multiplied by our own heat capacities. For 19 oxide and nitride films the median was 0.8 too, but that range was 0.5 to 1.6, and it predicted the changes between one laboratory's films no better than assuming none. In–Zn and In–Ga–Zn oxides read 0.45 to 0.75, and no oxide of Hf or Zr could be checked. Other temperatures are nearly unchecked, and the cold values can be much lower still, as Si₃N₄'s was at 100 K.", "at_300_k_w_per_m_k": 0.678, "along_x_y_and_z_at_300_k_w_per_m_k": [0.62, 0.746, 0.668], "by_temperature_w_per_m_k": {"100 K": 0.342, "150 K": 0.473, "200 K": 0.565, "250 K": 0.63, "300 K": 0.678, "400 K": 0.74, "500 K": 0.777, "600 K": 0.801}}, "dielectric_response": {"method": "Perturbation theory in r²SCAN+rVV10 by our DFT code, on a shifted 2×2×2 mesh, with the ions' part from the harmonic modes at Γ. One soft mode can dominate that part in a cell.", "known_error": "These weren't themselves checked against measurements. In 356 oxide cells both constants were a median 2% above those of a method in VASP, whose static constant erred by about 25% against measured oxides. That one was 1.6 to 1.8 times too high for five of nine films with much La or Zr, and only 0.4 to 0.6 of the four highest measured constants, those of Nb₂O₅, SrTa₂O₆, LaLuO₃ and a bismuth borate.", "electronic_dielectric_constant": 2.66, "static_dielectric_constant": 9.0, "mean_born_charges_e": {"Al": 2.63, "Ba": 2.61, "O": -1.8, "Si": 3.05}}, "run_times": ["r²SCAN+rVV10 relaxation, perturbation theory with a field and Allen–Feldman sums in our DFT code (99 atoms): 487 s on 16 vCPUs (AMD EPYC)."]}